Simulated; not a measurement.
{"formula": "ZrVO4", "space_group": "Cmmm", "property": "altermagnetism and spin splitting", "method": {"name": "r²SCAN+U (U = 1 eV on V)", "program": "dft", "known_error": "Its classing of a given order agreed with a second analysis for all 137 antiferromagnets in our tests, so it is as sure as the calculated order and structure."}, "notes": ["These values belong to the calculated collinear order, which may well not be the real one, and another order would have others.", "The remaining notes are on the crystal's structure and ground state.", "r²SCAN+U can choose the wrong magnetic order, or give one to a crystal that really has none.", "A U can give moments to a compound with one d electron that really has none, as it does the metal SrVO₃, and VO₂, whose ions really pair."], "caution": "The crystal's structure or ground state is in some doubt; see the notes after the results.", "values": {"is_altermagnet": false, "largest_spin_moment_within_a_sphere_μB": 0.83}, "structure": {"cell": {"a": 6.51, "b": 6.636, "c": 3.149}, "sites": [["Zr", "2a", 0, 0, 0], ["V", "2c", 0.5, 0, 0.5], ["O", "4h", 0.2104, 0, 0.5], ["O", "4i", 0, 0.3149, 0]], "relaxed_in": "r²SCAN+U (U = 1 eV on V)", "starting_structure": "a calculated one from the Alexandria database"}, "ground_state": {"method": "r²SCAN+U", "program": "dft", "energy_above_hull_meV_per_atom": 100, "magnetic_order": "antiferromagnetic", "kind_of_order_is_decided_in_this_method": false}, "notes_on_the_results": {"notes": ["In the calculated order, spins are parallel out to 3.15 Å, and opposed in half of the V–V pairs at 4.65 Å and in half at 5.61 Å. The real crystal's pattern can be another.", "It isn't an altermagnet, since a translation takes one spin's atoms to the other's, which makes the two spins' bands the same at every k-point. None of the orders that were searched is one.", "The remaining notes are on the crystal's structure and ground state.", "Another structure of this formula, one from Alexandria in space group P2/c, lies 94 meV per atom below the crystal.", "The magnetic order is undecided, since the lowest states are too close to rank with confidence.", "The gap depends on the order: in r²SCAN+U and on the same k-points, another state, with a net moment of 1.0 μB per formula unit, has a gap that is 0.12 eV narrower."]}}